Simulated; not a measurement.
{"subject": "Diffusion of F as an interstitial along the Σ7 (321)[-111] symmetric tilt boundary of NiAl (CsCl type)", "series": ["Interstitials diffusing along the Σ7 (321)[-111] symmetric tilt boundary of NiAl (CsCl type), in which the moving element changes", "Diffusion of F as an interstitial along grain boundaries of NiAl (CsCl type), in which the boundary changes"], "method": "Plane-wave PAW r²SCAN, at a cutoff of 570 eV, with no spin–orbit coupling, zero-point energy, tunnelling or entropy. The periodic cell has 204 sites and one defect, 9.1 Å from its images. Its size is fixed, as are the atoms at its second boundary, 13.2 Å away. The perfect crystal's cell has 128 sites, and meshes that are about as dense. A learned potential proposed the defect's forms and the hops between them, some of several atoms at once, within about 4.5 Å of the boundary. An optimiser of ours then relaxed on r²SCAN's forces the forms that might be lowest, and the forms and saddles of the lowest routes, aiming at 0.03 eV/Å, on 4 k-points and with a Gaussian smearing of 0.25 eV. Those runs had no spin. Hops in which atoms pass from site to site in a ring round the cell, or that take an antisite about half its width from the rest of the defect, were left out. Each relaxed hop was traced from end to end, in steps that move no atom by more than about 1 Å, so a short one may have no points but its ends and its top. No frequencies were calculated. Each energy is a single point on 24 k-points, with a search for lower electronic states, extrapolated from a smearing of 0.15 eV. There the program solves a few k-points and interpolates to the rest, and the search's trials take a coarser mesh. The other methods are such single points on r²SCAN's deciding structures, on 24 k-points, scaled to their own volume of NiAl: PBEsol (510 eV, lengths × 0.9993) and RPBE (510 eV, lengths × 1.0186). Lengths, charges and moments are r²SCAN's. A route is a chain of hops that carries F on without end, at least partly along the named direction, and its migration barrier is its highest point over that defect's lowest form. Each migration barrier counts from the lowest state in its own cell, so where the boundary binds the mover it can have a higher one than the crystal and still carry more.", "known_errors": "In random cases without a gap, a second search, twice as hard and on another potential, changed the easiest direction's value by 0.03 eV on average (2% of the mean value), and by over 0.1 eV in 4 of 32, and the other direction's by 0.02 eV on average (1% of the mean value), and by over 0.1 eV in 3 of 32. In tests, mostly of metals' grain boundaries, a new search in a cell of about twice the area changed the easiest direction's value by 0.15 eV on average (8% of the mean value), and by over 0.1 eV in 7 of 12, and the other direction's by 0.13 eV on average (6% of the mean value), and by over 0.1 eV in 3 of 11. One ordered boundary or interface at 0 K isn't a real one, which is more disordered and has many routes.", "lab_check": "Too few measurements could be compared to pass or fail our migration barriers in conducting compounds. The mean error of r²SCAN was 1.56 eV for 3 loosely measured activation energies of guests in films of TiN (205% of their size, with all of ours too high). Such measurements disagree widely, and a film may have open gaps between its grains.", "clean_boundary": {"method": "r²SCAN", "crystal": "CsCl type", "sigma": 7, "disorientation_deg": 38.21, "energy_J_m2": 1.101, "excess_volume_A": 0.23, "work_of_separation_J_m2": 3.0, "roomiest_hole_radius_A": 1.91, "roomiest_hole_radius_in_the_bulk_A": 1.6, "repeat_in_coincidence_cells": 1, "found_by": "A search of 787 trials on interatomic potentials, ranked by the learned PET-MAD, varied the grains' slide, the boundary's number of atoms and its repeat, at the crystal's composition. r²SCAN relaxed the lowest candidates, and this is the lowest of those that ended soundly, or the simplest that ties with it."}, "doubts": ["Some of these results are doubtful; see the notes after them."], "in_the_perfect_crystal": [{"defect": "F as an interstitial", "searched": {"PET-MAD": {"starts": 23, "forms": 2, "paths": 85}, "r²SCAN": {"forms": 1, "paths": 7, "further_tops_looked_at": 5}}, "forms": [{"form": "A", "F": {"neighbours_A": {"Al": [1.77, 1.77], "Ni": [2.11, 2.12]}, "next_atom_beyond_those_A": 2.57, "Voronoi_volume_A3": 9.3}, "over_the_lowest_form_eV": {"r²SCAN": 0.0}}], "main_hops": [{"hop": 1, "between_forms": ["A", "A"], "atoms_that_move_A": [["F", 0.85]], "F_at_the_top": {"neighbours_A": {"Al": [1.76, 1.76]}, "next_atom_beyond_those_A": 2.09, "Voronoi_volume_A3": 9.3, "Bader_charge_e": -1.03}, "top_over_its_two_ends_eV": {"r²SCAN": [0.01, 0.01]}, "top_over_the_lowest_form_eV": {"r²SCAN": 0.01}}, {"hop": 2, "between_forms": ["A", "A"], "atoms_that_move_A": [["F", 2.21]], "F_at_the_top": {"neighbours_A": {"Al": [1.79, 2.18, 2.18], "Ni": [1.98, 1.98]}, "next_atom_beyond_those_A": 2.65, "Voronoi_volume_A3": 9.2, "Bader_charge_e": -1.02}, "top_over_its_two_ends_eV": {"r²SCAN": [0.34, 0.34]}, "top_over_the_lowest_form_eV": {"r²SCAN": 0.34}}], "lowest_route_in_any_direction": {"hops_in_a_repeat": 3, "repeat_A": 2.86, "highest_hop": 2, "migration_barrier_eV": {"r²SCAN": 0.34, "PBEsol": 0.24, "RPBE": 0.3}}}], "at_the_boundary": [{"defect": "F as an interstitial", "searched": {"PET-MAD": {"starts": 223, "forms": 86, "paths": 848}, "r²SCAN": {"forms": 19, "paths": 15, "further_tops_looked_at": 39}}, "forms": [{"form": "A", "F": {"height_A": 1.43, "neighbours_A": {"Al": [1.88, 1.92, 2.15]}, "next_atom_beyond_those_A": 2.95, "Voronoi_volume_A3": 13.4, "Bader_charge_e": -1.04}, "atoms_between_sites": ["F", "Ni", "Ni"], "host_atoms_well_off_their_sites": 2, "over_the_lowest_form_eV": {"r²SCAN": 0.0}}, {"form": "B", "F": {"height_A": 0.18, "neighbours_A": {"Al": [1.83, 1.85]}, "next_atom_beyond_those_A": 2.19, "Voronoi_volume_A3": 11.3}, "atoms_between_sites": ["F", "Ni"], "host_atoms_well_off_their_sites": 1, "over_the_lowest_form_eV": {"r²SCAN": 0.08}}, {"form": "C", "F": {"height_A": 0.73, "neighbours_A": {"Al": [1.86, 1.87]}, "next_atom_beyond_those_A": 2.18, "Voronoi_volume_A3": 10.8, "Bader_charge_e": -1.02}, "atoms_between_sites": ["F", "Ni"], "host_atoms_well_off_their_sites": 1, "over_the_lowest_form_eV": {"r²SCAN": 0.14}}, {"form": "D", "F": {"height_A": 0.52, "neighbours_A": {"Al": [1.87, 1.9], "Ni": [2.11]}, "next_atom_beyond_those_A": 2.42, "Voronoi_volume_A3": 11.1, "Bader_charge_e": -1.0}, "atoms_between_sites": ["F", "Ni"], "host_atoms_well_off_their_sites": 1, "over_the_lowest_form_eV": {"r²SCAN": 0.25}}, {"form": "E", "F": {"height_A": 0.42, "neighbours_A": {"Al": [1.94, 1.96, 2.15], "Ni": [2.17]}, "next_atom_beyond_those_A": 2.58, "Voronoi_volume_A3": 10.5, "Bader_charge_e": -1.03}, "over_the_lowest_form_eV": {"r²SCAN": 0.3}}, {"form": "F", "F": {"height_A": 1.44, "neighbours_A": {"Al": [1.84, 1.9]}, "next_atom_beyond_those_A": 2.22, "Voronoi_volume_A3": 11.5}, "atoms_between_sites": ["Al", "F", "Ni", "Ni"], "host_atoms_well_off_their_sites": 2, "over_the_lowest_form_eV": {"r²SCAN": 0.32}}, {"form": "G", "F": {"height_A": 0.25, "neighbours_A": {"Al": [1.83, 1.86]}, "next_atom_beyond_those_A": 2.33, "Voronoi_volume_A3": 12.4, "Bader_charge_e": -1.02}, "atoms_between_sites": ["F", "Ni", "Ni"], "host_atoms_well_off_their_sites": 2, "over_the_lowest_form_eV": {"r²SCAN": 0.98}}, {"form": "H", "F": {"height_A": 0.26, "neighbours_A": {"Al": [1.83, 1.85]}, "next_atom_beyond_those_A": 2.32, "Voronoi_volume_A3": 12.4, "Bader_charge_e": -1.02}, "atoms_between_sites": ["F", "Ni", "Ni"], "host_atoms_well_off_their_sites": 2, "over_the_lowest_form_eV": {"r²SCAN": 1.05}}, {"form": "I", "F": {"height_A": 0.64, "neighbours_A": {"Al": [1.82, 1.9, 1.99]}, "next_atom_beyond_those_A": 2.54, "Voronoi_volume_A3": 11.0, "Bader_charge_e": -1.07}, "atoms_between_sites": ["F", "Ni", "Ni"], "host_atoms_well_off_their_sites": 2, "over_the_lowest_form_eV": {"r²SCAN": 1.11}}], "main_hops": [{"hop": 1, "between_forms": ["E", "C"], "atoms_that_move_A": [["F", 0.97]], "F_at_the_top": {"height_A": 0.42, "neighbours_A": {"Al": [1.94, 1.96, 2.15], "Ni": [2.17]}, "next_atom_beyond_those_A": 2.58, "Voronoi_volume_A3": 10.5, "Bader_charge_e": -1.03}, "top": "Its higher end, as no barrier was found between the two.", "top_over_its_two_ends_eV": {"r²SCAN": [0.0, 0.16]}, "top_over_the_lowest_form_eV": {"r²SCAN": 0.3}}, {"hop": 2, "between_forms": ["B", "C"], "atoms_that_move_A": [["F", 1.42]], "F_at_the_top": {"height_A": 0.42, "neighbours_A": {"Al": [1.8], "Ni": [2.11, 2.16]}, "next_atom_beyond_those_A": 2.41, "Voronoi_volume_A3": 11.2, "Bader_charge_e": -0.98}, "top_over_its_two_ends_eV": {"r²SCAN": [0.28, 0.23]}, "top_over_the_lowest_form_eV": {"r²SCAN": 0.36}}, {"hop": 3, "between_forms": ["D", "E"], "atoms_that_move_A": [["F", 1.96], ["Ni", 1.06]], "F_at_the_top": {"height_A": 0.24, "neighbours_A": {"Al": [1.89, 1.94]}, "next_atom_beyond_those_A": 2.15, "Voronoi_volume_A3": 10.9, "Bader_charge_e": -1.02}, "top_over_its_two_ends_eV": {"r²SCAN": [0.14, 0.1]}, "top_over_the_lowest_form_eV": {"r²SCAN": 0.4}}, {"hop": 4, "between_forms": ["B", "D"], "atoms_that_move_A": [["F", 1.61]], "F_at_the_top": {"height_A": 0.44, "neighbours_A": {"Al": [1.82, 2.32, 2.35], "Ni": [2.08, 2.18]}, "next_atom_beyond_those_A": 2.89, "Voronoi_volume_A3": 11.2}, "top_over_its_two_ends_eV": {"r²SCAN": [0.34, 0.17]}, "top_over_the_lowest_form_eV": {"r²SCAN": 0.42}}, {"hop": 5, "between_forms": ["H", "G"], "atoms_that_move_A": [["Ni", 0.67]], "Ni_at_the_top": {"height_A": 1.91, "neighbours_A": {"Al": [2.4, 2.41, 2.46, 2.47, 2.53, 2.55, 2.62], "Ni": [2.73, 2.91, 2.94, 2.99]}, "next_atom_beyond_those_A": 3.04, "Voronoi_volume_A3": 13.2, "Bader_charge_e": -1.64}, "top": "Its higher end, as no barrier was found between the two.", "top_over_its_two_ends_eV": {"r²SCAN": [0.0, 0.07]}, "top_over_the_lowest_form_eV": {"r²SCAN": 1.05}}, {"hop": 6, "between_forms": ["F", "I"], "atoms_that_move_A": [["F", 2.7], ["Ni", 1.8], ["Ni", 1.39], ["Al", 0.83]], "F_at_the_top": {"height_A": 0.79, "neighbours_A": {"Al": [1.74, 1.78]}, "next_atom_beyond_those_A": 2.4, "Voronoi_volume_A3": 11.1, "Bader_charge_e": -1.03}, "top_over_its_two_ends_eV": {"r²SCAN": [1.0, 0.21]}, "top_over_the_lowest_form_eV": {"r²SCAN": 1.32}}, {"hop": 7, "between_forms": ["G", "I"], "atoms_that_move_A": [["F", 2.27], ["Ni", 1.44]], "F_at_the_top": {"height_A": 1.29, "neighbours_A": {"Al": [1.86, 2.06, 2.16], "Ni": [2.3]}, "next_atom_beyond_those_A": 2.62, "Voronoi_volume_A3": 11.3, "Bader_charge_e": -1.04}, "top_over_its_two_ends_eV": {"r²SCAN": [0.58, 0.45]}, "top_over_the_lowest_form_eV": {"r²SCAN": 1.56}}, {"hop": 8, "between_forms": ["H", "E"], "atoms_that_move_A": [["Ni", 2.37], ["F", 1.42]], "F_at_the_top": {"height_A": 0.07, "neighbours_A": {"Al": [1.79, 2.05], "Ni": [2.14, 2.16]}, "next_atom_beyond_those_A": 2.61, "Voronoi_volume_A3": 11.0}, "top_over_its_two_ends_eV": {"r²SCAN": [0.53, 1.28]}, "top_over_the_lowest_form_eV": {"r²SCAN": 1.58}}], "lowest_route_along_[-111]": {"hops_in_a_repeat": 4, "repeat_A": {"[-111]": 4.96, "[1-45]": 0.0}, "highest_hop": 4, "migration_barrier_eV": {"r²SCAN": 0.42, "PBEsol": 0.42, "RPBE": 0.41}}, "lowest_route_along_[1-45]": {"hops_in_a_repeat": 7, "repeat_A": {"[-111]": 6.61, "[1-45]": 6.19}, "highest_hop": 8, "migration_barrier_eV": {"r²SCAN": 1.58, "PBEsol": 1.56, "RPBE": 1.42}}}], "result": {"in the perfect crystal": {"migration_barrier_eV": {"r²SCAN": 0.34, "PBEsol": 0.24, "RPBE": 0.3}}, "along [-111]": {"migration_barrier_eV": {"r²SCAN": 0.42, "PBEsol": 0.42, "RPBE": 0.41}}, "along [1-45]": {"migration_barrier_eV": {"r²SCAN": 1.58, "PBEsol": 1.56, "RPBE": 1.42}}, "segregation_energy_eV_negative_if_bound": {"r²SCAN": -1.96, "PBEsol": -1.93, "RPBE": -1.78}, "easiest_top_over_the_lowest_state_in_the_perfect_crystal_eV": {"r²SCAN": -1.54, "PBEsol": -1.51, "RPBE": -1.37}, "easiest_direction_less_the_perfect_crystal_eV": {"r²SCAN": 0.08, "PBEsol": 0.18, "RPBE": 0.11}, "agreement": "The methods agree on the sign. In r²SCAN, PBEsol and RPBE the migration barrier is higher along the boundary. They span 0.10 eV, or 56% of the largest.", "with_the_segregation_energy_counted": {"about": "That difference plus the segregation energy is the change in the activation energy of the flux that this defect carries, while it's dilute and in equilibrium with the perfect crystal. A strongly bound one soon fills its sites, and then gains less. Another defect may carry more.", "easiest_direction_less_the_perfect_crystal_eV": {"r²SCAN": -1.88, "PBEsol": -1.75, "RPBE": -1.68}, "agreement": "The methods agree on the sign. In r²SCAN, PBEsol and RPBE that flux has a lower activation energy along the boundary. They span 0.20 eV, or 11% of the largest."}, "log10_rates": {"about": "The common logarithm of (kT/h) exp(−E/kT), per second, with that migration barrier as E. The prefactor is assumed, and entropies and correlation are left out, so it may be off by a few powers of ten. It's for a defect that is already there.", "at_100_C": {"easiest direction": {"r²SCAN": 7.2, "PBEsol": 7.2, "RPBE": 7.4, "spread": 0.2}, "perfect crystal": {"r²SCAN": 8.3, "PBEsol": 9.6, "RPBE": 8.8, "spread": 1.3}}, "at_400_C": {"easiest direction": {"r²SCAN": 10.0, "PBEsol": 10.0, "RPBE": 10.1, "spread": 0.1}, "perfect crystal": {"r²SCAN": 10.6, "PBEsol": 11.4, "RPBE": 10.9, "spread": 0.8}}}}, "structures": {"of": "F as an interstitial, at the boundary, relaxed in r²SCAN", "cell_A": [[8.267, -6.1864, 0.0], [6.6136, 6.1864, 0.0], [0.0, 0.0, 26.4882]], "boundary_at_z_A": 13.24, "symbols": "Ni Al Al Ni Al Al Ni Ni Al Ni Ni Al Al Ni Al Al Ni Ni Al Ni Ni Al Al Ni Al Al Ni Ni Al Ni Ni Al Ni Al Ni Al Al Ni Ni Al Ni Al Ni Al Al Ni Al Ni Ni Al Ni Al Ni Al Al Al Ni Ni Al Ni Ni Al Al Ni Ni Al Ni Al Ni Al Al Ni Ni Al Ni Al Ni Al Al Ni Al Ni Ni Al Ni Al Ni Al Ni Al Ni Al Ni Al Al Ni Ni Al Ni Al Ni Al Al Ni Al Ni Ni Al Ni Al Ni Al Al Al Ni Ni Al Ni Ni Al Al Ni Ni Al Ni Al Ni Al Al Ni Ni Al Ni Al Ni Al Al Ni Al Ni Ni Al Ni Al Ni Al Ni Al Ni Al Ni Al Al Ni Ni Al Ni Al Ni Al Al Ni Al Ni Ni Al Ni Al Ni Al Al Al Ni Ni Al Ni Ni Al Al Ni Ni Al Ni Al Ni Al Al Ni Ni Al Ni Al Ni Al Al Ni Al Ni Ni Al Ni Al Ni Al F", "lowest_form_A": [[1.58, 5.12, 0.62], [4.07, 5.17, 0.62], [4.09, 1.24, 1.09], [1.61, 1.28, 1.19], [2.44, 1.02, 24.66], [2.53, 4.99, 24.97], [5.0, 4.94, 24.97], [4.84, 0.95, 25.12], [0.86, 2.94, 26.01], [3.29, 2.98, 26.04], [6.54, 5.12, 0.62], [9.03, 5.17, 0.62], [9.05, 1.24, 1.09], [6.57, 1.28, 1.19], [7.4, 1.02, 24.66], [7.49, 4.99, 24.97], [9.96, 4.94, 24.97], [9.8, 0.95, 25.12], [5.82, 2.94, 26.01], [8.25, 2.98, 26.04], [11.5, 5.12, 0.62], [13.99, 5.17, 0.62], [14.01, 1.24, 1.09], [11.53, 1.28, 1.19], [12.36, 1.02, 24.66], [12.45, 4.99, 24.97], [14.92, 4.94, 24.97], [14.76, 0.95, 25.12], [10.78, 2.94, 26.01], [13.21, 2.98, 26.04], [3.13, 3.4, 2.06], [5.65, 3.44, 2.12], [4.92, 5.71, 2.77], [2.43, 5.67, 2.79], [4.85, 1.67, 3.5], [2.38, 1.67, 3.54], [4.05, 3.89, 4.31], [1.59, 3.88, 4.35], [3.25, 6.09, 5.06], [5.73, 6.09, 5.08], [3.24, 2.12, 5.84], [0.76, 2.1, 5.84], [4.92, 4.3, 6.61], [2.44, 4.32, 6.63], [2.41, 0.34, 7.32], [4.89, 0.38, 7.3], [4.08, 2.55, 8.14], [1.61, 2.54, 8.18], [3.34, 4.76, 8.95], [5.76, 4.78, 8.96], [3.19, 0.72, 9.6], [0.75, 0.67, 9.65], [4.94, 3.04, 10.45], [2.5, 3.06, 10.44], [4.13, 5.19, 11.5], [4.19, 1.1, 11.78], [1.66, 1.3, 11.76], [-2.48, 5.55, 12.78], [5.82, 3.23, 12.77], [3.37, 3.19, 12.83], [5.0, 1.21, 14.01], [2.56, 1.02, 13.9], [2.51, 5.0, 14.4], [5.0, 4.92, 14.35], [3.48, 2.8, 15.38], [0.97, 2.76, 15.39], [1.7, 0.49, 16.06], [4.19, 0.52, 16.14], [1.79, 4.52, 16.81], [4.24, 4.55, 16.81], [2.58, 2.3, 17.6], [5.05, 2.32, 17.66], [3.38, 0.1, 18.39], [0.92, 0.09, 18.38], [3.4, 4.07, 19.12], [5.88, 4.09, 19.15], [1.71, 1.87, 19.88], [4.2, 1.87, 19.92], [4.25, 5.84, 20.62], [1.78, 5.86, 20.67], [2.56, 3.63, 21.41], [5.04, 3.6, 21.47], [3.3, 1.44, 22.18], [0.86, 1.4, 22.24], [3.49, 5.4, 22.85], [5.91, 5.47, 22.9], [1.69, 3.16, 23.67], [4.17, 3.06, 23.74], [8.08, 3.4, 2.04], [10.61, 3.44, 2.12], [9.89, 5.72, 2.75], [7.39, 5.69, 2.78], [9.81, 1.66, 3.49], [7.34, 1.67, 3.52], [9.0, 3.9, 4.26], [6.54, 3.89, 4.32], [8.21, 6.1, 5.04], [10.68, 6.11, 5.04], [8.21, 2.12, 5.79], [5.72, 2.12, 5.82], [9.86, 4.3, 6.49], [7.39, 4.33, 6.57], [7.37, 0.36, 7.3], [9.85, 0.35, 7.34], [9.05, 2.56, 8.06], [6.58, 2.61, 8.14], [8.26, 4.73, 8.82], [10.68, 4.74, 8.69], [8.17, 0.88, 9.53], [5.72, 0.79, 9.54], [9.91, 3.01, 10.37], [7.43, 3.16, 10.47], [9.05, 5.18, 11.33], [9.15, 1.08, 11.74], [6.69, 1.3, 11.67], [6.75, 5.27, 12.01], [10.89, 3.49, 12.72], [8.42, 3.21, 12.81], [10.0, 1.26, 13.92], [7.49, 1.0, 13.9], [7.52, 4.94, 14.37], [10.0, 4.92, 14.56], [8.42, 2.8, 15.38], [5.93, 2.82, 15.44], [6.68, 0.56, 16.14], [9.16, 0.51, 16.06], [6.75, 4.53, 16.84], [9.19, 4.53, 16.88], [7.54, 2.32, 17.64], [10.0, 2.31, 17.68], [8.38, 0.12, 18.36], [5.88, 0.11, 18.42], [8.35, 4.07, 19.17], [10.82, 4.08, 19.22], [6.67, 1.89, 19.91], [9.16, 1.86, 19.94], [9.2, 5.85, 20.64], [6.74, 5.85, 20.68], [7.52, 3.64, 21.44], [10.0, 3.59, 21.49], [8.26, 1.43, 22.2], [5.82, 1.4, 22.25], [8.45, 5.42, 22.87], [10.87, 5.47, 22.9], [6.64, 3.16, 23.68], [9.13, 3.06, 23.75], [13.05, 3.4, 2.06], [15.58, 3.44, 2.13], [14.84, 5.71, 2.76], [12.35, 5.68, 2.78], [14.77, 1.66, 3.52], [12.3, 1.66, 3.53], [13.97, 3.89, 4.3], [11.5, 3.89, 4.32], [13.17, 6.12, 5.03], [15.65, 6.09, 5.06], [13.17, 2.1, 5.82], [10.68, 2.1, 5.79], [14.84, 4.32, 6.58], [12.36, 4.33, 6.56], [12.34, 0.32, 7.33], [14.81, 0.32, 7.38], [14.01, 2.53, 8.08], [11.53, 2.54, 8.07], [13.25, 4.74, 8.83], [15.7, 4.77, 8.87], [13.11, 0.77, 9.61], [10.69, 0.76, 9.58], [14.87, 2.92, 10.32], [12.42, 3.03, 10.37], [13.99, 5.14, 11.13], [14.04, 1.23, 11.76], [11.55, 1.34, 11.74], [11.39, 5.13, 10.8], [15.78, 3.39, 12.72], [13.39, 3.24, 12.89], [14.97, 1.07, 13.9], [12.46, 1.07, 13.88], [12.48, 4.84, 14.83], [14.88, 4.86, 14.6], [13.42, 2.7, 15.44], [10.87, 2.79, 15.46], [11.64, 0.53, 16.05], [14.13, 0.47, 16.06], [11.64, 4.5, 17.0], [14.17, 4.52, 16.92], [12.5, 2.28, 17.65], [14.97, 2.28, 17.65], [13.32, 0.08, 18.35], [10.84, 0.09, 18.36], [13.31, 4.07, 19.18], [15.8, 4.08, 19.14], [11.62, 1.86, 19.92], [14.12, 1.85, 19.92], [14.17, 5.84, 20.63], [11.71, 5.87, 20.7], [12.48, 3.63, 21.44], [14.96, 3.59, 21.45], [13.22, 1.43, 22.19], [10.78, 1.39, 22.26], [13.41, 5.42, 22.86], [15.83, 5.46, 22.89], [11.6, 3.16, 23.68], [14.09, 3.06, 23.74], [0.85, 5.34, 11.82]], "top_of_the_easiest_route_A": [[1.58, 5.12, 0.62], [4.07, 5.17, 0.62], [4.09, 1.24, 1.09], [1.61, 1.28, 1.19], [2.44, 1.02, 24.66], [2.53, 4.99, 24.97], [5.0, 4.94, 24.97], [4.84, 0.95, 25.12], [0.86, 2.94, 26.01], [3.29, 2.98, 26.04], [6.54, 5.12, 0.62], [9.03, 5.17, 0.62], [9.05, 1.24, 1.09], [6.57, 1.28, 1.19], [7.4, 1.02, 24.66], [7.49, 4.99, 24.97], [9.96, 4.94, 24.97], [9.8, 0.95, 25.12], [5.82, 2.94, 26.01], [8.25, 2.98, 26.04], [11.5, 5.12, 0.62], [13.99, 5.17, 0.62], [14.01, 1.24, 1.09], [11.53, 1.28, 1.19], [12.36, 1.02, 24.66], [12.45, 4.99, 24.97], [14.92, 4.94, 24.97], [14.76, 0.95, 25.12], [10.78, 2.94, 26.01], [13.21, 2.98, 26.04], [3.12, 3.4, 2.06], [5.65, 3.44, 2.13], [4.92, 5.72, 2.76], [2.42, 5.69, 2.79], [4.84, 1.67, 3.51], [2.38, 1.67, 3.54], [4.04, 3.9, 4.28], [1.57, 3.9, 4.33], [3.24, 6.11, 5.06], [5.71, 6.1, 5.05], [3.23, 2.12, 5.83], [0.75, 2.12, 5.82], [4.9, 4.31, 6.54], [2.42, 4.34, 6.59], [2.39, 0.35, 7.33], [4.86, 0.34, 7.39], [4.07, 2.57, 8.11], [1.59, 2.62, 8.14], [3.29, 4.75, 8.84], [5.73, 4.76, 8.78], [3.16, 0.84, 9.56], [0.73, 0.81, 9.53], [4.96, 3.07, 10.4], [2.45, 3.14, 10.47], [4.11, 5.18, 11.35], [4.08, 1.22, 11.72], [1.6, 1.25, 11.68], [1.78, 5.21, 11.96], [5.73, 3.28, 12.74], [3.35, 3.24, 12.82], [5.02, 1.07, 13.87], [2.54, 1.04, 13.87], [2.52, 4.95, 14.38], [4.98, 4.87, 14.57], [3.47, 2.78, 15.36], [0.97, 2.79, 15.43], [1.73, 0.54, 16.07], [4.21, 0.52, 16.07], [1.77, 4.53, 16.82], [4.23, 4.51, 16.87], [2.58, 2.31, 17.61], [5.04, 2.3, 17.63], [3.39, 0.1, 18.34], [0.91, 0.1, 18.37], [3.38, 4.07, 19.15], [5.87, 4.08, 19.16], [1.7, 1.88, 19.89], [4.2, 1.86, 19.91], [4.24, 5.84, 20.62], [1.78, 5.85, 20.67], [2.56, 3.63, 21.42], [5.04, 3.59, 21.46], [3.3, 1.43, 22.18], [0.86, 1.4, 22.24], [3.49, 5.42, 22.86], [5.91, 5.46, 22.89], [1.69, 3.16, 23.67], [4.17, 3.06, 23.74], [8.09, 3.4, 2.07], [10.61, 3.44, 2.13], [9.88, 5.71, 2.78], [7.39, 5.68, 2.79], [9.8, 1.67, 3.53], [7.34, 1.67, 3.55], [9.01, 3.9, 4.32], [6.54, 3.89, 4.35], [8.2, 6.11, 5.05], [10.67, 6.1, 5.08], [8.19, 2.12, 5.85], [5.7, 2.1, 5.82], [9.86, 4.32, 6.62], [7.39, 4.33, 6.61], [7.35, 0.33, 7.33], [9.82, 0.34, 7.39], [9.04, 2.55, 8.14], [6.55, 2.54, 8.11], [8.26, 4.75, 8.93], [10.72, 4.79, 8.94], [8.1, 0.75, 9.57], [5.68, 0.73, 9.63], [9.9, 3.03, 10.44], [7.43, 3.0, 10.4], [9.16, 5.21, 11.25], [9.07, 1.12, 11.7], [6.57, 1.26, 11.75], [6.51, 5.23, 10.9], [10.73, 3.27, 12.78], [8.37, 2.95, 12.84], [10.01, 1.06, 13.89], [7.51, 0.98, 13.88], [7.48, 4.99, 14.62], [10.0, 4.92, 14.56], [8.44, 2.79, 15.36], [5.93, 2.75, 15.38], [6.66, 0.49, 16.04], [9.15, 0.51, 16.06], [6.71, 4.5, 16.88], [9.2, 4.53, 16.85], [7.53, 2.28, 17.6], [10.0, 2.3, 17.64], [8.35, 0.09, 18.34], [5.87, 0.09, 18.36], [8.34, 4.07, 19.13], [10.83, 4.08, 19.12], [6.67, 1.87, 19.88], [9.16, 1.86, 19.9], [9.2, 5.84, 20.61], [6.74, 5.86, 20.67], [7.52, 3.63, 21.41], [10.0, 3.6, 21.45], [8.26, 1.43, 22.17], [5.82, 1.4, 22.23], [8.45, 5.41, 22.85], [10.87, 5.46, 22.88], [6.65, 3.16, 23.67], [9.13, 3.06, 23.74], [13.04, 3.4, 2.06], [15.57, 3.44, 2.12], [14.84, 5.72, 2.77], [12.34, 5.68, 2.79], [14.76, 1.67, 3.51], [12.29, 1.67, 3.54], [13.96, 3.9, 4.3], [11.5, 3.88, 4.35], [13.16, 6.09, 5.06], [15.64, 6.1, 5.08], [13.15, 2.13, 5.83], [10.67, 2.12, 5.86], [14.83, 4.31, 6.59], [12.34, 4.32, 6.63], [12.31, 0.36, 7.33], [14.78, 0.37, 7.31], [13.98, 2.56, 8.13], [11.52, 2.59, 8.21], [13.23, 4.75, 8.91], [15.67, 4.78, 8.95], [13.09, 0.75, 9.61], [10.65, 0.72, 9.63], [14.85, 3.04, 10.42], [12.38, 3.12, 10.5], [14.09, 5.16, 11.42], [14.04, 1.17, 11.75], [11.54, 1.25, 11.74], [11.7, 5.25, 11.89], [15.68, 3.22, 12.78], [13.24, 3.2, 12.81], [14.94, 1.18, 13.95], [12.48, 0.99, 13.89], [12.44, 4.95, 14.35], [14.92, 4.89, 14.45], [13.39, 2.8, 15.36], [10.88, 2.74, 15.4], [11.62, 0.47, 16.06], [14.11, 0.52, 16.09], [11.7, 4.52, 16.79], [14.16, 4.53, 16.82], [12.49, 2.3, 17.59], [14.96, 2.31, 17.64], [13.3, 0.1, 18.36], [10.83, 0.09, 18.37], [13.31, 4.07, 19.12], [15.79, 4.08, 19.14], [11.62, 1.88, 19.88], [14.12, 1.86, 19.91], [14.16, 5.84, 20.61], [11.7, 5.85, 20.66], [12.48, 3.63, 21.41], [14.96, 3.59, 21.46], [13.22, 1.43, 22.18], [10.78, 1.4, 22.23], [13.41, 5.41, 22.85], [15.83, 5.46, 22.89], [11.61, 3.16, 23.67], [14.09, 3.06, 23.74], [7.49, 4.84, 12.81]]}, "notes_on_the_results": {"doubts": ["For F as an interstitial, at the boundary: its lowest form also has Ni of the clean cell over 0.7 Å from any site, as when the guest pushes an atom aside or takes its place. Its routes don't pass that form, so its barriers assume equilibrium between the forms, and leaving it may take more."]}, "run_times": ["search for forms and paths on the learned potential PET-MAD, 2 runs (205 atoms): 41 to 8,649 s each on 16 vCPUs (AMD EPYC).", "r²SCAN relaxations of forms, paths and saddles in the DFT code, 19 runs (205 atoms): 24 to 178 s each on one H100.", "force constants on the learned potential PET-MAD, from which DFT's optimiser starts, 16 runs (205 atoms): 47 to 263 s each on 8 vCPUs (AMD EPYC, Intel Xeon).", "search for forms and paths on the learned potential PET-MAD, 21 runs (129 to 205 atoms): 4 to 1,578 s each on 8 vCPUs (AMD EPYC, Intel Xeon).", "r²SCAN single point, with a search for lower electronic states, in the DFT code, 16 runs (204 to 205 atoms): 57 to 71 s each on one H100.", "PBEsol stresses of the perfect crystal, for its lattice, in the DFT code (2 atoms): 5 s on 16 vCPUs (AMD EPYC).", "PBEsol single point, with a search for lower electronic states, in the DFT code, 6 runs (204 to 205 atoms): 28 to 46 s each on one H100.", "RPBE stresses of the perfect crystal, for its lattice, in the DFT code (2 atoms): 7 s on 16 vCPUs (AMD EPYC).", "RPBE single point, with a search for lower electronic states, in the DFT code, 6 runs (204 to 205 atoms): 31 to 37 s each on one H100.", "r²SCAN relaxations of forms, paths and saddles in the DFT code, 13 runs (129 atoms): 95 to 2,914 s each on 8 vCPUs (AMD EPYC, Intel Xeon).", "r²SCAN single point, with a search for lower electronic states, in the DFT code, 4 runs (128 to 129 atoms): 307 to 982 s each on 16 vCPUs (AMD EPYC, Intel Xeon).", "PBEsol single point, with a search for lower electronic states, in the DFT code, 2 runs (129 atoms): 100 to 114 s each on 16 vCPUs (AMD EPYC, Intel Xeon).", "RPBE single point, with a search for lower electronic states, in the DFT code, 2 runs (129 atoms): 134 to 221 s each on 16 vCPUs (Intel Xeon).", "PBEsol single point, with a search for lower electronic states, in the DFT code (128 atoms): 19 s on one H200.", "RPBE single point, with a search for lower electronic states, in the DFT code (128 atoms): 20 s on one H200."]}